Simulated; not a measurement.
{"defect": "interstitial H", "place": "8.5 Å from the electrode's outer plane at interface 1, in the monoclinic HfO₂", "stack": "monoclinic HfO₂(001) between Ti₃AlC(001) electrodes", "series": ["Interstitial H, in a stack of monoclinic HfO₂(001) between Ti₃AlC(001) electrodes, by its depth", "Interstitials in the middle of the oxide, in a stack of monoclinic HfO₂(001) between Ti₃AlC(001) electrodes, by the element", "Interstitial H in the middle of the oxide, for monoclinic HfO₂ between electrodes, by the electrode"], "model": "The clean cell has 276 atoms and an area of 132 Å², with sides of 11.5 and 11.6 Å. It repeats the electrode and the oxide with no vacuum, so it's a shorted capacitor with two interfaces, whose outer planes of metal are 18.8 Å apart. The electrode is 5 atomic planes of cubic antiperovskite Ti₃AlC(001), ending in its planes of Ti and Al, as a stand-in for TiAlC. It's strained by −1.7% and −3.0% in the plane, to fit the oxide, which has r²SCAN's lattice. The oxide has its exact formula, with no further oxygen for the electrode. From interface 1 to 2, its planes of 10 cations have 10, 20, 20, 20, 20, 20 and 10 O atoms before, between and after them. The learned potential PET-MAD annealed its faces from 2200 K, with springs that kept the electrode whole and the layers from mixing. r²SCAN took the lowest of 2 such stacks, tried 14 local disturbances on it (none of the last round lowered it by over 0.06 eV), and relaxed its atoms and period. It is one model, and a real interface has many structures.", "method": "Plane-wave PAW DFT, with waves that fade out about a cutoff of 510 eV and end at 561, a shifted 2×2×1 k-mesh and 0.2 eV of Gaussian smearing, extrapolated to none. The meta-GGA r²SCAN and the screened hybrid HSE06 each relaxed all the atoms, and the meta-GGA LAK is a single point on r²SCAN's structures. Each functional's last run had a search for lower electronic states, and a free spin unless a note says otherwise. A hybrid gives the oxide the widest gap of these, and is the least suited to the metal. The learned potential PET-MAD relaxed 28 starts at this site. r²SCAN relaxed 3 of the resulting forms, and then the lowest with its ions moved as for a higher and a lower charge. HSE06 began from r²SCAN's lowest, from any near rival of another charge, and with those moves if a level lay near the Fermi level. Before r²SCAN's lowest form was chosen, another learned potential relaxed 64 distortions of the best so far, which gave no new form to try. The lattice is the clean stack's. Every formation energy includes r²SCAN's step to a 4×4×1 mesh, which is +0.00 eV. The oxide's band edges are its bulk's in the same functional, lined up by the potential at its inner atoms. The cell is neutral, so any charge on the defect comes from the electrodes, whose Fermi level sets it. Every value is for this cell's 7.5 × 10¹³ defects per cm², with no correction to a lone defect. Inside the oxide that density favours smaller charges, lowers a positive defect's levels and raises a negative one's. No value has vibrations or temperature.", "known_errors": "Against 10 measured barriers for electrons, in stacks with stoichiometric interfaces, HSE06 was 1.34 eV off on average (42% of their size), mostly too low. That failed our check, as it did no better between like cases than predicting no change. Against 8 measured barriers for electrons, in stacks with oxidised interfaces, HSE06 was 0.80 eV off on average (25% of their size), mostly too low. That failed our check, as it did no better between like cases than predicting no change. A defect's shift of the barrier had the measured sign in 9 of 9 cases in HSE06, as a median over sites, though 7 of those medians were under 0.1 eV. No formation energy or size of a shift was checked. Where this model's barriers differ from a real gate's, a defect inside the oxide can take another charge there, and its energy differs by about its charge times that. In r²SCAN, doubling the cell's area (at one k-point) lowered the formation energies of charged defects inside the oxide by 0.07 to 0.21 eV in HfO₂ (four cases, averaging 3.5% of their mean size) and by 0.4 to 0.5 eV in SiO₂ (three, 23%). It moved two in amorphous Al₂O₃ by −0.1 and +0.7 eV, the second of which had rebuilt the small cell's glass, and two at an interface by up to 0.06 eV. A harder search, from other random starts, agreed within 0.02 eV in 22 of 23 sampled cases, and lowered one O vacancy in a glass by 1.4 eV (23%). Both used only PET-MAD. Further starts from another learned potential lowered 5 of 50 cases by over 0.1 eV, by a median of 0.4 eV (19%) and up to 4.8, and the method says whether this case had those. No search annealed, so a lower form can still be missed, above all in a glass.", "notes": ["With a free spin HSE06 makes a false magnet of this electrode (0.12 μB on its average atom), so its values here have no spin.", "In LAK the spins of far atoms differ from the clean stack's, which adds noise to that energy.", "Only places within 3 to 4 Å of one void were tried."], "conventions": "A formation energy exchanges atoms with H₂ molecules. Edges and peaks count from the Fermi level, and the near atoms' places from the defect, with z rising through the oxide from interface 1 to 2. The barrier runs from the Fermi level to the oxide's conduction edge, and HSE06's is for its own relaxed stack. The bands' shift fades towards a far electrode because the two are shorted. A peak is one in the density of Kohn–Sham states on the oxide's atoms near the defect, between −5 and +2.8 eV, and isn't a charge transition level. An orbital of both spins that lay wholly on those atoms would count as two states. The defect's charge state counts from the clean site, and is inferred from the count of electrons, the spin and the electrode's gain of Bader electrons, where those agree. Other charge states are given if they were found within 0.7 eV in r²SCAN, or 0.35 in HSE06. The electrode's gain is a tenth to four fifths of the charge, since the oxide's polarisation offsets part of it, and its outer layer can take part.", "formation_energy_eV": {"HSE06": 0.48, "LAK": 0.55, "r²SCAN": 0.48}, "inferred_charge_state": {"HSE06": "−1", "LAK": "−1", "r²SCAN": "−1"}, "electron_barrier_of_the_clean_interface_eV": {"HSE06": 0.84, "LAK": 0.69, "r²SCAN": 0.57}, "agreement_of_the_functionals": {"formation_energy": "the same sign in all, with a spread of 0.07 eV, or 14% of its mean size"}, "relaxed_structure": {"HSE06": {"bonds_angstrom": {"H277": {"Hf175": 1.95, "Hf168": 2.07, "Hf204": 2.43}}, "new_bonds_between_host_atoms_angstrom": {"Hf111–O135": 2.68}, "largest_move_of_a_host_atom_angstrom": {"within 5 Å": 0.36, "beyond": 0.13}, "near_atoms_angstrom": {"H277": [0.0, 0.0, 0.0], "Hf175": [-1.02, -1.65, -0.18], "Hf168": [1.94, -0.46, -0.55], "O184": [0.95, -1.69, 0.89], "O188": [1.62, 0.99, 1.15], "O165": [-1.84, -0.09, -1.29], "O154": [0.42, -1.34, -1.85], "O159": [1.13, 1.26, -1.63], "O195": [-1.46, -0.79, 1.68], "Hf204": [0.29, -0.1, 2.41], "O179": [-0.76, 2.47, 0.2], "Hf144": [-0.52, 0.36, -2.88], "Hf174": [1.25, 2.84, -0.16], "Hf170": [-2.5, 1.81, -0.65], "O209": [-0.61, 1.73, 2.86], "O150": [-1.39, 2.19, -2.41], "O180": [-3.08, -2.1, 0.23]}}, "r²SCAN": {"bonds_angstrom": {"H277": {"Hf175": 1.94, "Hf168": 2.09, "Hf204": 2.41}}, "new_bonds_between_host_atoms_angstrom": {"Hf111–O135": 2.55}, "largest_move_of_a_host_atom_angstrom": {"within 5 Å": 0.35, "beyond": 0.1}}}, "other_minima_without_the_electronic_search": {"r²SCAN": [{"eV_higher": 1.74, "bonded_to": "one O", "spin_in_the_oxide_muB": 0.1}]}, "electrons": {"HSE06": {"oxide_edges_nearest_the_defect_in_the_clean_stack_eV": {"valence": -4.84, "conduction": 0.85}, "those_edges_as_the_layer_of_defects_shifts_them_eV": {"valence": -4.59, "conduction": 1.09}, "peaks_that_it_adds_in_that_gap": [{"eV": -3.45, "state": "filled", "states_on_the_near_atoms": 1.8, "mostly_on": ["H277", "O184", "O165"]}], "bader_electrons_gained_by_the_electrode": -0.16, "bader_charges": {"H277": -0.53, "Hf175": 2.7, "Hf168": 2.73, "Hf204": 2.76}, "their_changes_from_the_clean_stack": {"Hf175": -0.08, "Hf168": -0.05, "Hf204": -0.01}, "shift_of_the_oxide's_bands_eV_by_distance_from_that_interface": {"4 Å": 0.1, "7 Å": 0.19, "10 Å": 0.23, "13 Å": 0.14, "15 Å": 0.06}}, "LAK": {"oxide_edges_nearest_the_defect_in_the_clean_stack_eV": {"valence": -4.11, "conduction": 0.7}, "those_edges_as_the_layer_of_defects_shifts_them_eV": {"valence": -3.81, "conduction": 0.99}, "peaks_that_it_adds_in_that_gap": [{"eV": -2.94, "state": "filled", "states_on_the_near_atoms": 1.8, "mostly_on": ["H277", "O184", "O165"]}], "bader_electrons_gained_by_the_electrode": -0.2, "bader_charges": {"H277": -0.57, "Hf175": 2.71, "Hf168": 2.74, "Hf204": 2.77}, "their_changes_from_the_clean_stack": {"Hf175": -0.07, "Hf168": -0.04, "Hf204": -0.01}, "spin_on_the_near_atoms_muB": 0.0, "shift_of_the_oxide's_bands_eV_by_distance_from_that_interface": {"4 Å": 0.12, "7 Å": 0.23, "10 Å": 0.27, "13 Å": 0.19, "15 Å": 0.1}}, "r²SCAN": {"oxide_edges_nearest_the_defect_in_the_clean_stack_eV": {"valence": -4.01, "conduction": 0.57}, "those_edges_as_the_layer_of_defects_shifts_them_eV": {"valence": -3.73, "conduction": 0.85}, "peaks_that_it_adds_in_that_gap": [{"eV": -2.81, "state": "filled", "states_on_the_near_atoms": 1.8, "mostly_on": ["H277", "O184", "O165"]}], "bader_electrons_gained_by_the_electrode": -0.17, "bader_charges": {"H277": -0.53, "Hf175": 2.66, "Hf168": 2.69, "Hf204": 2.71}, "their_changes_from_the_clean_stack": {"Hf175": -0.07, "Hf168": -0.04, "Hf204": -0.01}, "spin_on_the_near_atoms_muB": 0.0, "shift_of_the_oxide's_bands_eV_by_distance_from_that_interface": {"4 Å": 0.11, "7 Å": 0.21, "10 Å": 0.26, "13 Å": 0.17, "15 Å": 0.09}}}, "run_times": ["search of the defect's forms with the learned potential PET-MAD (277 atoms): 437 s on 16 vCPUs (AMD EPYC).", "relaxation with r²SCAN (276 atoms): 187 s on 16 vCPUs (AMD EPYC).", "single point with r²SCAN, 3 runs (276 to 277 atoms): 1,720 to 3,830 s each on 32 vCPUs (AMD EPYC, Intel Xeon).", "relaxation with r²SCAN, 6 runs (276 to 277 atoms): 1,029 to 2,158 s each on 32 vCPUs (AMD EPYC, Intel Xeon).", "relaxations with a learned potential, and not DFT (277 atoms): 11 s on one shared H100.", "single point with r²SCAN, 2 runs (276 to 277 atoms): 89 to 109 s each on one H200.", "single point with HSE06, 4 runs (276 to 277 atoms): 100 to 821 s each on one H200.", "relaxation with HSE06, 2 runs (276 to 277 atoms): 51 to 58 s each on one H200.", "single point with LAK, 2 runs (276 to 277 atoms): 1,757 to 3,210 s each on 32 vCPUs (AMD EPYC, Intel Xeon)."]}